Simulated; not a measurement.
{"formula": "SrCaAg2P2", "space_group": "P-3m1", "property": "band gap", "method": {"name": "HSE06, without phonons or spin–orbit coupling, but for the values that name the coupling", "program": "dft", "known_error": "In our tests on 80 compounds of Cu or Ag, HSE06 missed the measured gap by 0.35 eV on average, and was usually too narrow."}, "structure": {"cell": {"a": 4.366, "c": 8.008}, "sites": [["Sr", "1a", 0, 0, 0], ["Ca", "1b", 0, 0, 0.5], ["Ag", "2d", "1/3", "2/3", 0.2678], ["P", "2d", "1/3", "2/3", 0.7399]], "relaxed_in": "r²SCAN", "starting_structure": "a calculated one from the Open Quantum Materials Database"}, "values": {"band_gap_eV": 0.85, "gap_type": "indirect", "valence_top_at": "Γ", "conduction_bottom_at": "L", "least_direct_gap_eV": 0.9, "least_direct_gap_at": "Γ", "band_gap_with_spin_orbit_eV": 0.83}, "ground_state": {"method": "r²SCAN", "program": "dft", "energy_above_hull_meV_per_atom": 11, "band_gap_eV": 0.54, "magnetic_order": "none"}, "notes_on_the_results": {"notes": ["The gap with spin–orbit coupling is HSE06's, less the 0.02 eV that the coupling takes from the gap in r²SCAN on this structure."]}, "run_times": {"this_property": ["HSE06 single point (6 atoms, 144 k-points): 12 s on 16 vCPUs (AMD EPYC).", "r²SCAN+SOC single point with band energies (6 atoms, 144 k-points, with a search for the band edges over many further k-points): 7 s on 16 vCPUs (AMD EPYC).", "Together these used 5.1 vCPU-minutes.", "Of these, the runs added for a study of the band edges with spin–orbit coupling (methods run: r²SCAN+SOC) used 1.9 vCPU-minutes.", "A calculation may also rest on runs that weren't added for it."]}}